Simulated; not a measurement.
{"formula": "LiGeF5", "space_group": "C2/c", "property": "electric field gradients and quadrupole couplings", "method": {"name": "r²SCAN", "program": "dft", "known_error": "In our tests on 74 crystals, 83 quadrupole couplings of various elements lay typically 10% from the measured ones, and within 25% four times in five, though small ones can be far off."}, "notes": ["The gradients are for atoms at rest. Vzz is the tensor's principal value of largest size. A coupling is the size of eQVzz/h, for the isotope's tabulated quadrupole moment Q (Stone, IAEA, INDC(NDS)-0833, 2021). A site's number counts its element's sites in the structure's order.", "The remaining notes are on the crystal's structure and ground state.", "The gap of a halide in r²SCAN is typically 25 to 35% too narrow, by our tests."], "values": {"sites": {"Li": {"Vzz_1e21_V_per_m2": -0.097, "asymmetry": 0.08, "Vzz_axis": "at 26° to its shortest bond (to F)", "isotope": "7Li", "quadrupole_coupling_size_MHz": 0.094, "highest_NQR_line_MHz": 0.047}, "Ge": {"Vzz_1e21_V_per_m2": 13.6, "asymmetry": 0.01, "isotope": "73Ge", "quadrupole_coupling_size_MHz": 64.4, "highest_NQR_line_MHz": 10.7}, "F1": {"Vzz_1e21_V_per_m2": 18.0, "asymmetry": 0.18}, "F2": {"Vzz_1e21_V_per_m2": 15.5, "asymmetry": 0.16}, "F3": {"Vzz_1e21_V_per_m2": 15.8, "asymmetry": 0.06}}}, "structure": {"cell": {"a": 7.8, "b": 6.81, "c": 7.316, "beta": 118.37}, "sites": [["Li", "4e", 0, 0.4245, 0.25], ["Ge", "4a", 0, 0, 0], ["F", "4e", 0, 0.9291, 0.25], ["F", "8f", 0.0358, 0.2499, 0.463], ["F", "8f", 0.2543, 0.0376, 0.1377]], "relaxed_in": "r²SCAN", "starting_structure": "a calculated one from the Alexandria database"}, "ground_state": {"method": "r²SCAN", "program": "dft", "energy_above_hull_meV_per_atom": 0, "magnetic_order": "none"}, "run_times": {"this_property": ["r²SCAN single point with electric field gradients (14 atoms, 243 k-points): 8 s on 4 vCPUs (AMD EPYC)."]}}